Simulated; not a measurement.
{"formula": "Hf5ZrN3", "space_group": "C2/m", "property": "orbital make-up of the electronic states", "method": {"name": "r²SCAN, with Löwdin's projections of the states", "program": "our DFT code", "known_error": "In our tests on 61 crystals, our DFT code and VASP agreed within 0.05 eV on a centre and 1 point on a share nine times in ten, but another choice of orbitals often changes a share by 10 to 60% of itself, and typically moves a centre by 0.1 eV, or by 0.3 for an early metal's d and 0.7 for a metal's p."}, "notes": ["Our DFT code projects the states on free atoms' orbitals, made orthogonal by Löwdin's method, and our own script averages over energy, so counts and shares are approximate.", "A shell's centre is the mean energy of the middle 80% of its filled states, over all its element's atoms, and its marks are the means around their 10% and 90% points. Its count includes its share of the bonds, so a formally empty shell has one too.", "What a shell has below the lowest energy that is counted, as in the 2s bands of N, O and F, is left out, so its count can be short.", "Energies are from the Fermi level, and states are counted down to −12 eV. A shell may have gaps between its marks, so its centre is a mean and needn't be a level. Weight in a distant band can pull a mark far out, and the centre too.", "Densities of states are of both spins, and are converged to about 5%, except beside narrow peaks and in dips. Those at the Fermi level are averaged over about 0.1 eV, so beside a steep edge they take in its tail.", "The rest of the states lies in shells that aren't named, such as most elements' outer s, or in no orbital, as between the atoms. Most metals' empty p shells aren't projected on, so their neighbours' counts and shares take in part of that weight.", "These states are calculated without spin–orbit coupling, which would split Hf 5d."], "structure": {"cell": {"a": 9.995, "b": 7.527, "c": 8.25, "beta": 116.04}, "sites": [["Hf", "4g", 0, 0.2957, 0], ["Hf", "4i", 0.2355, 0, 0.0314], ["Hf", "4i", 0.4315, 0, 0.6362], ["Hf", "8j", 0.1663, 0.2041, 0.6673], ["Zr", "4i", 0.0991, 0, 0.3035], ["N", "2a", 0, 0, 0], ["N", "2c", 0, 0, 0.5], ["N", "4i", 0.333, 0, 0.8335], ["N", "4i", 0.3362, 0, 0.3339]], "relaxed_in": "r²SCAN", "starting_structure": "a calculated one from the Alexandria database"}, "values": {"filled_shells": {"Hf 5d": {"electrons_per_atom": 2.8, "centre_eV": -2.36, "lower_mark_eV": -6.0, "upper_mark_eV": -0.5}, "Zr 4d": {"electrons_per_atom": 2.8, "centre_eV": -2.29, "lower_mark_eV": -5.9, "upper_mark_eV": -0.5}, "N 2p": {"electrons_per_atom": 4.1, "centre_eV": -5.25, "lower_mark_eV": -6.6, "upper_mark_eV": -3.7}}, "states_at_the_fermi_level_per_eV_per_atom": 0.41, "mean_states_per_eV_per_atom_in_ranges_from_the_fermi_level": {"−1.5 to 0 eV": 0.66, "−0.3 to 0 eV": 0.4, "0 to 0.3 eV": 0.36, "0 to 1.5 eV": 0.45}, "shares_at_the_fermi_level_percent": {"Hf 5d": 68, "Zr 4d": 15, "N 2p": 8, "the rest": 8}, "states_at_the_fermi_level_per_eV_per_atom_of_its_element": {"Hf 5d": 0.5, "Zr 4d": 0.56, "N 2p": 0.097}}, "ground_state": {"method": "r²SCAN", "program": "our DFT code", "energy_above_hull_meV_per_atom": 12, "magnetic_order": "none"}, "notes_on_the_results": {"notes": ["Within 1.5 eV of the Fermi level the density of states, per eV and atom and averaged over about 0.1 eV, is highest (1.13) at −1.30 eV. It stays above half of that from −1.53 to −0.73 eV, which reaches beyond those 1.5 eV. Within 1.5 eV of the Fermi level it is lowest (0.30) at +0.30 eV."]}, "run_times": {"this_property": ["Our DFT code, r²SCAN single point with density of states (18 atoms, 180 k-points, 1,296-point k-mesh for the density of states): 1.9 min on 16 vCPUs (AMD EPYC)."]}}